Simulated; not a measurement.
{"formula": "Ba3Au3Al", "space_group": "C2/m", "property": "Mössbauer parameters", "of": {"nucleus": "197Au"}, "method": {"name": "r²SCAN", "program": "dft", "known_error": "Those of linear gold(I) were 11 to 38% too small, and those of square-planar gold(III) up to 1.9 mm/s off, most of all where the measured one is near zero."}, "notes": ["Spin–orbit coupling is left out, which can move the gradients at and beside Au. In our tests it moved some heavy elements' by next to nothing, and Bi's in Bi₂Se₃ by over half.", "Where the asymmetry is near 1, the signs and Vzz's axis say little.", "The line was fitted to shifts from −1.47 to +2.45 mm/s, so one outside that range may be further off."], "structure": {"cell": {"a": 12.569, "b": 4.605, "c": 16.269, "beta": 110.92}, "sites": [["Ba", "4i", 0.0152, 0, 0.3891], ["Ba", "4i", 0.0964, 0, 0.9195], ["Ba", "4i", 0.239, 0, 0.2318], ["Au", "4i", 0.3304, 0, 0.4523], ["Au", "4i", 0.3859, 0, 0.9228], ["Au", "4i", 0.4475, 0, 0.7483], ["Al", "4i", 0.2615, 0, 0.5884]], "relaxed_in": "r²SCAN", "starting_structure": "a calculated one from the Alexandria database"}, "values": {"sites": {"Au1": {"isomer_shift_mm_per_s": null, "quadrupole_splitting_mm_per_s": -3.08, "Vzz_1e21_V_per_m2": -26.1, "asymmetry": 0.84, "Vzz_axis": "along b"}, "Au2": {"isomer_shift_mm_per_s": null, "quadrupole_splitting_mm_per_s": 1.24, "Vzz_1e21_V_per_m2": 11.5, "asymmetry": 0.34, "Vzz_axis": "along b"}, "Au3": {"isomer_shift_mm_per_s": null, "quadrupole_splitting_mm_per_s": -3.17, "Vzz_1e21_V_per_m2": -28.6, "asymmetry": 0.52, "Vzz_axis": "towards a neighbouring Al"}}}, "ground_state": {"method": "r²SCAN", "program": "dft", "energy_above_hull_meV_per_atom": 52, "magnetic_order": "none"}, "notes_on_the_results": {"notes": ["The parameters are for atoms at rest. Velocities are for the γ ray of 77.3 keV. The splitting has the sign of eQVzz, for the ground level's tabulated quadrupole moment Q of +547 mb (Stone, IAEA, INDC(NDS)-0833, 2021). A site's number counts its element's sites in the structure's order.", "At Au1 the isomer shift comes out as +6.19 mm/s.", "At Au2 the isomer shift comes out as +6.92 mm/s.", "At Au3 the isomer shift comes out as +6.48 mm/s.", "By Löwdin's projections in the DFT code, Au1's d orbitals hold 9.62 electrons, and dxy + dx²−y² − (dxz + dyz)/2 − dz² is +0.05, with z along the axis of Vzz; Au2's d orbitals hold 9.72 electrons, and dxy + dx²−y² − (dxz + dyz)/2 − dz² is +0.01, with z along the axis of Vzz; Au3's d orbitals hold 9.70 electrons, and dxy + dx²−y² − (dxz + dyz)/2 − dz² is +0.02, with z along the axis of Vzz. These counts move charge from anions to cations, so they compare only between sites with like neighbours, and to about 0.03 electron. A positive imbalance makes Vzz more positive, but uneven p orbitals, which aren't counted, often outweigh it.", "The isomer shift is against a source in Pt, from the density at the nucleus by a straight line that is fitted to the measured shifts of 12 sites. It misses those by nearly a fifth of their range, so the shift isn't given as a value."]}, "run_times": {"this_property": ["r²SCAN single point with electric field gradients (14 atoms, 432 k-points): 1.7 min on 16 vCPUs (Intel Xeon).", "r²SCAN single point with electric field gradients on a coarser k-mesh as a check (14 atoms, 225 k-points): 2.0 min on 4 vCPUs (Intel Xeon).", "r²SCAN single point (14 atoms, 225 k-points): 39 s on 16 vCPUs (AMD EPYC).", "Together these used 45 vCPU-minutes."]}}